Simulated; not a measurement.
{"formula": "Tl2SrMgF6", "space_group": "C2/m", "property": "spin–orbit splittings at the band edges", "method": {"name": "r²SCAN with spin–orbit coupling", "program": "dft", "known_error": "In our tests on 11 semiconductors with no atom heavier than tellurium, r²SCAN's split-off energies were typically 5% under the measured ones (in Carrier and Wei, arXiv:cond-mat/0403409), while its gaps are usually too narrow, and its spin splittings have had only one test against measurement (Sakano et al., arXiv:1205.3005)."}, "notes": ["The bands, and so the gap, were made self-consistent with spin–orbit coupling, with no atom moved.", "The crystal has an inversion, which with time reversal keeps every level twofold, so no band's spins are split.", "Coordinates of k are in the reciprocal axes of the conventional cell.", "The remaining notes are on the crystal's structure and ground state.", "Without spin–orbit coupling, the gap in r²SCAN of a halide of Tl or Pb is typically about 10% too narrow.", "With spin–orbit coupling a gap in r²SCAN is usually too narrow, so it needn't be nearer the real one than the gap without."], "structure": {"cell": {"a": 10.551, "b": 6.051, "c": 6.279, "beta": 124.53}, "sites": [["Tl", "4i", 0.2398, 0, 0.7279], ["Sr", "2a", 0, 0, 0], ["Mg", "2d", 0, 0.5, 0.5], ["F", "4i", 0.2736, 0, 0.2324], ["F", "8j", 0.0292, 0.2646, 0.3081]], "relaxed_in": "r²SCAN", "starting_structure": "a calculated one from the Alexandria database"}, "values": {"r²SCAN_gap_without_the_coupling_eV": 4.66, "r²SCAN_gap_with_the_coupling_eV": 4.43, "valence_top_at": "zone-boundary point k = (0.5, 0.5, −0.5)", "conduction_bottom_at": "zone-boundary point k = (1, 0, 0)", "valence_spin_splitting_meV": 0, "valence_spin_splitting_coefficient_α_eV_Å": 0, "conduction_spin_splitting_meV": 0, "conduction_spin_splitting_coefficient_α_eV_Å": 0}, "ground_state": {"method": "r²SCAN", "program": "dft", "energy_above_hull_meV_per_atom": 45, "magnetic_order": "none"}, "notes_on_the_results": {"notes": ["Without the coupling, neither edge is a threefold level that lies clear of the other bands, so no split-off energy is given."]}, "run_times": {"this_property": ["r²SCAN+SOC single point with band energies (10 atoms, 60 k-points, with a search for the band edges over many further k-points): 15 s on 16 vCPUs (Intel Xeon)."]}}